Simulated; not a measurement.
{"formula": "CaSbO2I", "space_group": "P2_1/m", "property": "Mössbauer parameters", "of": {"nucleus": "121Sb"}, "method": {"name": "r²SCAN", "program": "dft", "known_error": "In our tests its isomer shifts missed 16 measured ones by 0.5 mm/s on average, and its quadrupole couplings missed 83 measured ones of various elements, three of them Sb's, by 10% in the median."}, "notes": ["The parameters are for atoms at rest. Velocities are for the γ ray of 37.13 keV. The coupling is eQVzz, for the ground level's tabulated quadrupole moment Q of −543 mb (Stone, IAEA, INDC(NDS)-0833, 2021).", "The isomer shift is against InSb, from the density at the nucleus by a straight line that is fitted to the measured shifts of 16 sites. In our tests that line put InSb itself at +0.47 mm/s, and not at zero. How well it ranks similar crystals hasn't been tested.", "Spin–orbit coupling is left out, which can move the gradients at and beside Sb and I. In our tests it moved some heavy elements' by next to nothing, and Bi's in Bi₂Se₃ by over half.", "The remaining notes are on the crystal's structure and ground state.", "The gap in r²SCAN is typically 20 to 30% too narrow, by our tests.", "With spin–orbit coupling a gap in r²SCAN is usually too narrow, so it needn't be nearer the real one than the gap without."], "caution": "The crystal's structure or ground state is in some doubt; see the notes after the results.", "values": {"sites": {"Sb": {"isomer_shift_mm_per_s": -4.92, "quadrupole_coupling_mm_per_s": 14.26, "Vzz_1e21_V_per_m2": -32.5, "asymmetry": 0.6, "Vzz_axis": "at 37° to its shortest bond (to O)"}}}, "structure": {"cell": {"a": 7.303, "b": 4.116, "c": 7.626, "beta": 104.12}, "sites": [["Ca", "2e", 0.1588, 0.25, 0.4207], ["Sb", "2e", 0.1417, 0.25, 0.9054], ["O", "2e", 0.9728, 0.25, 0.0915], ["O", "2e", 0.9869, 0.25, 0.6527], ["I", "2e", 0.5607, 0.25, 0.2955]], "relaxed_in": "r²SCAN", "starting_structure": "a calculated one from the Alexandria database"}, "ground_state": {"method": "r²SCAN", "program": "dft", "energy_above_hull_meV_per_atom": 14, "magnetic_order": "none"}, "notes_on_the_results": {"notes": ["By Löwdin's projections, Sb's valence shell holds 1.73 s and 1.92 p electrons, of which the p orbital along the axis of Vzz holds 0.82 electrons, and the two across it 0.55 each on average. These counts move charge from anions to cations, so they compare only between sites with like neighbours, and to about 0.03 electron. In our tests such counts followed large changes of a gradient, but not always those of about 10%. In a few test crystals an s electron was worth about −19 mm/s of shift, and a p electron +1.", "The remaining notes are on the crystal's structure and ground state.", "The crystal lies 14 meV per atom above another structure of this formula, one from OQMD in space group Cmcm."]}, "run_times": {"this_property": ["r²SCAN single point with electric field gradients (10 atoms, 168 k-points): 25 s on 4 vCPUs (Intel Xeon).", "r²SCAN single point (10 atoms, 168 k-points): 31 s on 4 vCPUs (Intel Xeon).", "Together these used 3.7 vCPU-minutes."]}}